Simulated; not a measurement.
{"formula": "C15H10N2OS", "space_group": "P-1", "property": "effective masses", "method": {"name": "r²SCAN+rVV10 without spin–orbit coupling or phonons, as the bare bands' conductivity masses, averaged over each edge's carriers at 300 K", "program": "The DFT code and BoltzTraP2 26.3.1"}, "notes": ["A carrier's mass is the harmonic mean over directions.", "The distance to the next band is the least at one k-point, among the states within 0.1 eV of the edge.", "A density-of-states mass gives the effective density of states at 300 K, and can lie under the conductivity mass where a band isn't parabolic.", "Coordinates of k are in the reciprocal axes of the conventional cell.", "The remaining notes are on the crystal's structure and ground state.", "In a crystal of molecules, the gap in r²SCAN+rVV10 was typically 35 to 45% narrower than by G₀W₀ in our tests."], "values": {"electron_mass_mₑ": 4.7, "electron_masses_by_direction_mₑ": {"at 4° from [1−10]": 2.5, "at 14° from [110]": 5.5, "at 11° from the normal to the ab plane": 16}, "electron_density_of_states_mass_mₑ": 4.0, "effective_density_of_conduction_states_at_300_K_per_cm3": 2e+20, "conduction_bottom_at": "zone-boundary point k = (0.5, 0, 0)", "distance_to_the_next_conduction_band_eV": 0.14, "hole_mass_mₑ": 4.0, "hole_masses_by_direction_mₑ": {"at 17° from c": 1.8, "at 22° from a": 6.1, "at 6° from the normal to the ac plane": 31}, "hole_density_of_states_mass_mₑ": 4.8, "effective_density_of_valence_states_at_300_K_per_cm3": 2.6e+20, "valence_top_at": "zone-boundary point k = (0, 0, 0.5)", "distance_to_the_next_valence_band_eV": 0.09}, "structure": {"cell": {"a": 7.4, "b": 8.389, "c": 11.307, "alpha": 99.73, "beta": 94.16, "gamma": 116}, "sites": [["C", "2i", 0.0223, 0.0698, 0.3328], ["C", "2i", 0.0437, 0.2788, 0.5167], ["C", "2i", 0.1345, 0.1926, 0.4452], ["C", "2i", 0.1526, 0.3991, 0.6278], ["C", "2i", 0.1676, 0.5846, 0.8607], ["C", "2i", 0.1842, 0.4612, 0.9243], ["C", "2i", 0.2359, 0.7664, 0.9165], ["C", "2i", 0.2315, 0.2309, 0.0609], ["C", "2i", 0.2703, 0.5234, 0.0469], ["C", "2i", 0.3198, 0.8244, 0.0398], ["C", "2i", 0.3356, 0.2242, 0.4842], ["C", "2i", 0.3384, 0.7056, 0.1049], ["C", "2i", 0.3519, 0.431, 0.6662], ["C", "2i", 0.4302, 0.1381, 0.4118], ["C", "2i", 0.4415, 0.3444, 0.5957], ["H", "2i", 0.1118, 0.7504, 0.5147], ["H", "2i", 0.0699, 0.1585, 0.0215], ["H", "2i", 0.1267, 0.3199, 0.8788], ["H", "2i", 0.2236, 0.8599, 0.8649], ["H", "2i", 0.2602, 0.1695, 0.1328], ["H", "2i", 0.3227, 0.2254, -0.0099], ["H", "2i", 0.375, 0.9653, 0.0857], ["H", "2i", 0.4055, 0.7527, 0.2002], ["H", "2i", 0.4371, 0.5219, 0.7524], ["H", "2i", 0.4039, 0.6294, 0.3733], ["O", "2i", 0.2875, 0.4147, 0.1185], ["N", "2i", 0.0673, 0.0306, 0.7587], ["N", "2i", 0.4887, 0.9295, 0.6464], ["S", "2i", 0.0299, 0.5059, 0.7105]], "relaxed_in": "r²SCAN+rVV10", "starting_structure": "a measured one from the Crystallography Open Database"}, "ground_state": {"method": "r²SCAN+rVV10", "program": "dft", "energy_above_hull_meV_per_atom": 295, "magnetic_order": "none"}, "notes_on_the_results": {"notes": ["The remaining notes are on the crystal's structure and ground state.", "Its volume ends 8% smaller than in the measured structure from which it began. The calculation leaves out thermal and zero-point expansion."], "on_the_method": {"known_error": "We have no test on crystals of molecules or on bands as narrow as its electrons' and holes', whose masses depend strongly on the functional, and whose real carriers often hop as small polarons."}}, "run_times": {"this_property": ["r²SCAN+rVV10 single point with band energies, 5 runs (58 atoms, 18 k-points): from 28 s (bands at 51 k-points) to 48 s (bands at 320 k-points) on 16 vCPUs, summing to 3.2 min.", "BoltzTraP2, band interpolation and Boltzmann transport (58 atoms, 6 bands, 476 irreducible k-points): 5 s on 4 vCPUs (Intel Xeon).", "Together these used 52 vCPU-minutes."]}}